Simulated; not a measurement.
{"formula": "NiBi", "space_group": "Cmcm", "property": "dilute substitutional solute", "of": {"solute": "Ru"}, "method": {"name": "r²SCAN supercell, relaxed in a fixed cell and corrected for its strain", "program": "dft", "known_error": "In pure non-magnetic metals, plain r²SCAN missed 22 measured heats of solution by 0.13 eV on average and up to 0.5, 32 changes of volume by 0.6 Å³ and up to 3.8, with transition metals' the worst, and 18 bindings with a vacancy by 0.07 eV and up to 0.2, and all three heats at saturation were 0.3 to 0.7 eV too high; no compound was checked."}, "notes": ["One atom of Ru took the place of one of Ni or Bi in a supercell of 48 atoms that repeats every 10.0 Å, and the atoms were relaxed in the fixed cell. Each of two unlike sites was calculated.", "The values leave out spin–orbit coupling."], "caution": "The crystal's structure or ground state is in some doubt; see the notes after the results.", "values": {"replaces": "Ni", "heat_of_solution_from_its_element_eV": 0.52, "chemical_potential_of_the_replaced_atom_for_that_heat_from_its_element_eV": 0.0, "heat_of_solution_at_saturation_eV": 0.52, "change_of_volume_Å3_per_solute_atom": 2.7}, "structure": {"cell": {"a": 3.721, "b": 10, "c": 4.016}, "sites": [["Ni", "4c", 0, 0.0758, 0.25], ["Bi", "4c", 0, 0.3611, 0.25]], "relaxed_in": "r²SCAN", "starting_structure": "a calculated one from the Materials Cloud three-dimensional crystals database, as copied in the data set Massive Atomic Diversity"}, "ground_state": {"method": "r²SCAN", "program": "dft", "energy_above_hull_meV_per_atom": 139, "magnetic_order": "none"}, "notes_on_the_results": {"notes": ["Its heat of solution on Ni is 0.52 eV, counted from hcp Ru (space group P6_3/mmc). By these energies the host lies above a mixture of other phases, and so can't grow in equilibrium. The conditions that those would set stand in for its growth, with a chemical potential, counted from the element at 0 K, of 0.00 eV for Ni. The heat would be 1.67 eV on Bi. None of the compounds of Ru that were calculated would form first in that growth, so the heat at saturation is the same. The higher the heat at saturation, the less dissolves. The host lies 139 meV per atom above its competing phases of other formulas, and is taken as level with them for the chemical potentials, which is a convention: setting them by the host and some of those phases could move a heat by many times that much.", "With the Ru on Ni, relaxing moves the nearest atoms: 2 Ni by 0.09 Å outwards; 7 Bi by 0.01 Å outwards. The Ru stays on the site, and as nearest neighbours has 2 Ni at 2.60 Å and 7 Bi at 2.83 to 2.87 Å. By the cell's stress and the host's bulk modulus, each atom of Ru would swell the crystal by 2.7 Å³, or 14% of a mean atom's volume. The Ru has next to no moment.", "On Bi the Ru would change the volume by −10.9 Å³, has a moment of 1.86 μB, and has 7 Ni at 2.65 to 2.72 Å.", "No site between the atoms was calculated. Each cell was relaxed again after the Ru had been pushed 0.3 Å off its place, so that no symmetry could hold it. That gained no more than 0.02 eV. A lower form may still have been missed. Zero-point motion and the entropy of vibrations are left out.", "The remaining notes are on the crystal's structure and ground state.", "Another structure of this formula, one from the Materials Project in space group P6_3/mmc, lies 115 meV per atom below the crystal."]}, "run_times": {"this_property": ["Choice of a supercell: 3 s on 16 vCPUs (Intel Xeon).", "r²SCAN single point, 3 runs (4 atoms, 2,304 k-points): 29 to 30 s each on 4 vCPUs (Intel Xeon), summing to 88 s.", "r²SCAN single point, 4 runs (48 atoms): from 57 s (3×3×3 k-mesh, spin-polarised) to 5.6 min (192 k-points, spin-polarised) on 16 vCPUs, summing to 11 min.", "r²SCAN relaxation in a fixed cell, 7 runs (48 atoms, 3×3×3 k-mesh): from 33 s (4 steps) to 5.3 min (spin-polarised, 5 steps) on 16 vCPUs, summing to 13 min.", "Together these used 6.6 vCPU-hours.", "Its runs, timed or not, include those on the perfect crystal, but not any shared ones behind its elements' energies and its competing phases."]}}